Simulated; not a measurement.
{"formula": "FeAl", "space_group": "P4/mmm", "property": "lattice thermal conductivity", "of": {"temperature_K": 300}, "method": {"name": "the phonons' Boltzmann equation with three-phonon, four-phonon and isotope scattering but none by electrons or spins, and wave-like tunnelling between branches, on forces from r²SCAN", "program": "The DFT code, phono3py 4.13 and FourPhonon 1.3, with our own scripts for the force constants", "known_error": "In our test on six metals, against the lattice's part in published calculations that have the electrons' scattering, three came within 15% and three were about 2 to 4 times too high, and four carbides and nitrides that we checked for their high values were 4 to 9 times too high."}, "notes": ["The conductivity is a mean over directions, for the perfect lattice as it is at 0 K, whether or not that survives to this temperature.", "The force constants were fitted to the forces in 78 randomly displaced supercells, without the long-range forces of Born charges, which need a gap.", "The forces are those of its antiferromagnetic order at 0 K. Heat that the spins carry is left out, and so is their scattering of phonons.", "In r²SCAN the crystal has no gap, or one of under 0.1 eV. Heat that electrons carry, which is most of a good metal's, is left out, and so is their scattering of phonons. In our test, InAs, InSb and black phosphorus, whose calculated gaps are under 0.1 eV, came within 13% of their measured conductivities. Cu, TiC and θ-TaN came within 15% of the lattice's part in published calculations that have that scattering, but W was 4 times as high. Al was about 2 to 3.5 times as high as published even without it.", "The strongest bonds set the cubic forces' share, which says little of a loosely held atom.", "The carriers' medians are weighted by the heat that each mode carries, and that of the free path needn't be the product of the other two. These medians follow whichever modes still carry the heat, so more scattering can raise them.", "Branches are counted from the lowest at each wavevector.", "The phonons' mesh has 11,025 wavevectors, and a listed mode's share of the heat is that of all its equivalent wavevectors together. The modes nearest Γ also stand for the longer waves that the mesh misses, so their shares, and those of the lowest frequencies, depend on the mesh.", "Tunnelling between branches is in the conductivity, and is left out of the shares of the heat and of the medians. Tunnelling isn't calculated again for any figure in grains, with one isotope or without four-phonon scattering.", "The grains' walls are taken to scatter every phonon.", "The heat capacity and the diffusivity too are the vibrations' alone.", "The supercells' electrons are smeared by 0.2 eV, which weakens any anomaly that comes from the Fermi surface.", "Wavevectors q are in the reciprocal axes of the conventional cell.", "The remaining notes are on the crystal's structure and ground state.", "A real form can lie above another if it is made at high pressure or temperature. DFT can also misrank two forms, as r²SCAN puts rutile above anatase, and hcp Co above bcc.", "r²SCAN puts the magnetic metals Cr, Fe and Co too low in energy beside many of their compounds, so one that has been made can seem unstable, most of all where that element is among its competing phases.", "r²SCAN can give a metal moments that are too large, or that the real one lacks, and can choose the wrong order."], "caution": "Some of these results are doubtful; see the notes after them.", "values": {"conductivity_W_per_m_K": 10, "conductivity_by_axis_W_per_m_K": {"a": 9.5, "b": 9.5, "c": 12}, "isotopically_pure_conductivity_W_per_m_K": 10, "conductivity_in_100_nm_grains_W_per_m_K": 8.1, "lattice_thermal_diffusivity_mm2_per_s": 3.5, "isochoric_heat_capacity_MJ_per_m3_K": 2.9, "heat_carriers": {"median_free_path_nm": 11, "median_speed_km_per_s": 4.1, "median_lifetime_ps": 2.5, "percent_of_heat_capacity_that_carries_half_the_heat": 3.4}, "frequency_below_which_heat_is_carried_cm-1": {"50%": 121, "90%": 305}, "percent_of_heat_by_frequency_cm-1": {"0 to 50": 16, "50 to 100": 25, "100 to 150": 20, "150 to 200": 16, "200 to 250": 7, "250 to 300": 5, "300 to 350": 9, "over 350": 2}, "percent_of_heat_by_branch": {"1": 25, "2": 32, "3": 27, "4": 5, "5": 6, "6": 5}, "modes_that_carry_the_most_heat": [{"branch": 2, "at": "q = (1/21, 0, 0)", "equivalent_wavevectors": 4, "frequency_cm-1": 23, "speed_km_per_s": 4.4, "lifetime_ps": 88, "percent_of_heat": 2.0}, {"branch": 3, "at": "q = (1/21, 0, 1/25)", "equivalent_wavevectors": 8, "frequency_cm-1": 48, "speed_km_per_s": 6.8, "lifetime_ps": 20, "percent_of_heat": 1.8}, {"branch": 3, "at": "q = (1/21, 1/21, 1/25)", "equivalent_wavevectors": 8, "frequency_cm-1": 62, "speed_km_per_s": 7.0, "lifetime_ps": 15, "percent_of_heat": 1.3}, {"branch": 3, "at": "q = (1/21, 1/21, 0)", "equivalent_wavevectors": 4, "frequency_cm-1": 49, "speed_km_per_s": 6.6, "lifetime_ps": 29, "percent_of_heat": 1.3}, {"branch": 3, "at": "q = (2/21, 1/21, 0)", "equivalent_wavevectors": 8, "frequency_cm-1": 73, "speed_km_per_s": 6.5, "lifetime_ps": 19, "percent_of_heat": 1.2}, {"branch": 3, "at": "q = (2/21, 1/21, 1/25)", "equivalent_wavevectors": 16, "frequency_cm-1": 84, "speed_km_per_s": 6.8, "lifetime_ps": 8.5, "percent_of_heat": 1.2}, {"branch": 3, "at": "q = (1/21, 0, 0)", "equivalent_wavevectors": 4, "frequency_cm-1": 27, "speed_km_per_s": 5.1, "lifetime_ps": 33, "percent_of_heat": 1.0}, {"branch": 2, "at": "q = (1/21, 0, 1/25)", "equivalent_wavevectors": 8, "frequency_cm-1": 35, "speed_km_per_s": 4.8, "lifetime_ps": 22, "percent_of_heat": 1.0}], "heat_capacity_weighted_anharmonic_linewidth_percent_of_frequency": 6.8, "that_linewidth_without_four_phonon_scattering_percent": 3.1, "cubic_forces_at_classical_thermal_displacements_percent_of_harmonic": 14, "four_phonon_percent_of_heat_carrying_phonons_scattering": 12, "tunnelling_percent_of_conductivity": 2}, "structure": {"cell": {"a": 3.052, "c": 2.711}, "sites": [["Fe", "1a", 0, 0, 0], ["Al", "1d", 0.5, 0.5, 0.5]], "relaxed_in": "r²SCAN", "starting_structure": "a measured one from the Crystallography Open Database"}, "ground_state": {"method": "r²SCAN", "program": "dft", "energy_above_hull_meV_per_atom": 45, "magnetic_order": "antiferromagnetic"}, "notes_on_the_results": {"notes": ["The conductivity would be 24% higher without four-phonon scattering, and 5% lower in the relaxation-time approximation. The rise without four-phonon scattering is more than those collisions' share suggests, partly since it rests on modes with little other scattering, which are sampled coarsely.", "Our own correction for the longest sound waves, which phono3py's mesh samples poorly, gives 5% of the conductivity.", "At 300 K its phonons are strongly damped. Heat then also shifts their frequencies, which is left out, and can change the value by a third or more.", "A separate calculation of its harmonic spectrum, by frozen waves, found no imaginary mode at its own wavevectors.", "The remaining notes are on the crystal's structure and ground state.", "The crystal's relaxation began in space group Pm-3m with 2 atoms in the primitive cell, and didn't keep that symmetry.", "Another structure of this formula, one built by analogy with a form of FeGa, in space group R-3m, lies 34 meV per atom below the crystal."]}, "run_times": {"this_property": ["Drawing of randomly displaced supercells: 1 s on 4 vCPUs (AMD EPYC).", "r²SCAN single point, 82 runs (spin-polarised): from 37 s (16 atoms, 75 k-points) to 6.4 min (32 atoms, 128 k-points) on 16 vCPUs, summing to 2.5 h.", "phono3py and FourPhonon, phonon Boltzmann transport with three-phonon scattering and randomly sampled four-phonon processes, after a fit of force constants to given forces (2 atoms, 11,025 three-phonon q-points): 6.4 min on 16 vCPUs (Intel Xeon).", "Together these used 42 vCPU-hours."]}}